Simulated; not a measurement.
{"formula": "MgS", "space_group": "F-43m", "property": "Seebeck coefficient against doping and temperature", "of": {"carriers": "electrons"}, "method": {"name": "Boltzmann equation at a constant relaxation time, on r²SCAN's bands with spin–orbit coupling", "program": "The DFT code and BoltzTraP2 26.3.1"}, "notes": ["BoltzTraP2 interpolated the bands from 120 k-points that symmetry leaves distinct, and misses further points near the edges by about 1 meV.", "Each mass is that of one parabolic band with as many electrons and the same conductivity or Seebeck coefficient.", "While one sign of carrier conducts, the coefficient depends on how the relaxation time changes with energy, and not on its length. The second set of values has scattering in proportion to the density of states, which in doped crystals missed measurements by more, nearly always falling short, and sometimes had the wrong sign.", "Doping only moves the Fermi level in the static crystal's bands, which is crude at 10²¹ per cm³. Phonon drag and polarons are left out, and whether the crystal can be so doped or so heated isn't calculated.", "The remaining notes are on the crystal's structure and ground state.", "The gap in r²SCAN is typically 20 to 30% too narrow, by our tests."], "caution": "Some of these results are doubtful; see the notes after them.", "structure": {"cell": {"a": 5.663}, "sites": [["Mg", "4a", 0, 0, 0], ["S", "4c", 0.25, 0.25, 0.25]], "relaxed_in": "r²SCAN", "starting_structure": "a calculated one from the Open Quantum Materials Database"}, "values": {"net_doping_per_cm3": [1e+18, 1e+19, 1e+20, 1e+21], "seebeck_coefficient_microvolt_per_K": {"300 K": [-333, -154, -88, -31], "600 K": [-468, -282, -158, -61], "900 K": [-570, -377, -214, -87]}, "seebeck_coefficient_with_scattering_by_density_of_states_microvolt_per_K": {"300 K": [-279, -106, 14, -16], "600 K": [-367, -176, -32, -32], "900 K": [-436, -242, -83, -45]}, "conductivity_over_relaxation_time_1e18_per_ohm_m_s": {"300 K": [0.099, 0.97, 8.1, 63], "600 K": [0.09, 0.88, 7.7, 62], "900 K": [0.08, 0.79, 7.3, 61]}, "fermi_level_above_the_conduction_band_bottom_eV": {"300 K": [-0.03, 0.05, 0.2, 0.48], "600 K": [-0.13, 0.0, 0.17, 0.47], "900 K": [-0.27, -0.09, 0.12, 0.46]}, "conductivity_mass_in_electron_masses": {"300 K": [0.29, 0.29, 0.35, 0.45], "600 K": [0.31, 0.32, 0.36, 0.45], "900 K": [0.35, 0.36, 0.39, 0.46]}, "seebeck_mass_in_electron_masses": {"300 K": [0.28, 0.29, 0.67, 1.0], "600 K": [0.41, 0.44, 0.71, 1.0], "900 K": [0.6, 0.62, 0.78, 1.0]}, "highest_power_factor_over_relaxation_time_1e10_W_per_m_K2_s": {"300 K": 7.9, "600 K": 26, "900 K": 49}, "doping_at_that_power_factor_per_cm3": {"300 K": 3e+20, "600 K": 4e+20, "900 K": 6e+20}, "seebeck_coefficient_at_that_power_factor_microvolt_per_K": {"300 K": -66, "600 K": -98, "900 K": -117}, "with_a_coefficient_of_at_least_100_microvolt_per_K": {"highest_power_factor_over_relaxation_time_1e10_W_per_m_K2_s": {"300 K": 2.8, "600 K": 26}, "doping_at_that_power_factor_per_cm3": {"300 K": 3e+19, "600 K": 4e+20}, "seebeck_coefficient_at_that_power_factor_microvolt_per_K": {"300 K": -101, "600 K": -102}}, "gap_of_these_bands_eV": 4.11}, "ground_state": {"method": "r²SCAN", "program": "dft", "energy_above_hull_meV_per_atom": 31, "magnetic_order": "none"}, "notes_on_the_results": {"notes": ["The bands have a gap of 4.11 eV, against a gap of 4.14 eV without spin–orbit coupling.", "Within 0.3 eV of their bottom, the conduction bands have minima at Γ (one valley) and at X (3 valleys, 0.18 eV higher). Valleys with a barrier of under 15 meV between them count as one.", "The highest power factor is sought among the dopings of 10¹⁷ to 10²¹ per cm³ that give the coefficient the carriers' own sign, and leave the Fermi level within 0.5 eV of the gap. At 300 and 600 K its coefficient is under 100 μV/K in size, so the carriers' own conduction of heat would leave a poor thermoelectric.", "The remaining notes are on the crystal's structure and ground state.", "The crystal lies 31 meV per atom above another structure of this formula, a measured one (COD 9008672) in space group Fm-3m."], "on_the_method": {"known_error": "In our only tests with gaps over 1 eV in r²SCAN, on three oxides and TiCoSb, whose gaps reach 2.2 eV, it fell short of all 14 measured coefficients, typically by a third."}}, "run_times": {"this_property": ["r²SCAN+SOC single point with band energies, 3 runs (2 atoms, 6×6×6 k-mesh): from 5 s (bands at 19 k-points) to 6 s (bands at 94 k-points) on 4 vCPUs (AMD EPYC), summing to 17 s.", "BoltzTraP2, band interpolation and Boltzmann transport (2 atoms, 8 bands, 120 irreducible k-points): 9 s on 4 vCPUs (AMD EPYC).", "BoltzTraP2, band interpolation and search for valleys (2 atoms, 8 bands, 120 irreducible k-points): 7 s on 4 vCPUs (AMD EPYC).", "Together these used 2.2 vCPU-minutes."]}}